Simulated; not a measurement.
{"formula": "NaPdF4", "space_group": "P2_1/c", "property": "refractive index and optical absorption", "method": {"name": "r²SCAN by independent particles, moved to HSE06's gap, without excitons, local fields, phonons or spin–orbit coupling", "program": "dft", "known_error": "We have no test on magnets, and in our tests on 54 other crystals with direct gaps over 1.2 eV, it missed the refractive index measured below the gap by 3% on average."}, "notes": ["The onsets share the error of HSE06's gap. In our one test on a magnet of a 4d or 5d metal HSE06's gap was about 2 eV wider than the measured one, and in 44 magnetic insulators of 3d metals it missed by 0.7 eV on average.", "Coordinates of k are in the reciprocal axes of the conventional cell.", "The remaining notes are on the crystal's structure and ground state.", "r²SCAN can choose the wrong magnetic order, or give one to a crystal that really has none."], "caution": "Some of these results are doubtful; see the notes after them.", "structure": {"cell": {"a": 5.89, "b": 4.936, "c": 5.946, "beta": 109.65}, "sites": [["Na", "2a", 0, 0, 0], ["Pd", "2d", 0.5, 0, 0.5], ["F", "4e", 0.1879, 0.1706, 0.3727], ["F", "4e", 0.3624, 0.7363, 0.673]], "relaxed_in": "r²SCAN", "starting_structure": "a calculated one from the Open Quantum Materials Database"}, "values": {"refractive_index_at_long_wavelengths": 1.79, "electronic_permittivity": 3.21, "refractive_index_at_589_nm": 1.92, "refractive_index_at_589_nm_by_polarisation": {"perpendicular to the bc plane": 1.73, "along b": 1.95, "along c": 2.06}, "birefringence_at_long_wavelengths": 0.185, "birefringence_at_589_nm": 0.331, "abbe_number": null, "onset_of_direct_absorption_at_1_per_μm_eV": 2.74, "onset_above_band_gap_eV": 0.16, "onset_of_direct_absorption_at_10_per_μm_eV": 2.9, "direct_absorption_at_589_nm_per_μm": 0, "efficiency_of_an_ideal_solar_cell_0.5_μm_thick_by_direct_absorption_percent": 7.5}, "ground_state": {"method": "r²SCAN", "program": "dft", "energy_above_hull_meV_per_atom": 11, "magnetic_order": "antiferromagnetic"}, "notes_on_the_results": {"notes": ["Every transition is moved up by 1.67 eV, which makes the least direct gap 2.73 eV, as in HSE06. The band gap in HSE06 is 2.58 eV, and without phonons nothing is absorbed between the two.", "The transition across r²SCAN's least direct gap, at the zone-boundary point k = (0.5, 0.5, −0.5), is forbidden or nearly so: its Kane energy 2|p|²/m is under 0.01 eV. No transition at that point up to 3.0 eV higher has a mean Kane energy of 1 eV.", "Some polarisation reaches 1 per μm at 2.73 eV, and at 3.68 eV all of them do, a spread of 0.95 eV. The first polarisation lies along b and the last perpendicular to the bc plane, 90° apart.", "Up to 10 eV, the mean ε₂, smoothed by 0.1 eV, has peaks of 2.0 at 3.2 eV, 4.8 at 3.9 eV, 5.2 at 7.5 eV and 0.99 at 8.7 eV.", "The mean index rises by 0.1656 from 656 to 486 nm, for an Abbe number of 5.5, which doesn't count, since the crystal absorbs at or near those wavelengths.", "Sunlight (AM1.5G) offers 5.2 mA/cm² above the band gap of 2.58 eV, of which a film 500 nm thick on a mirror, with no reflection at its front, absorbs 3.6 by direct transitions. With only the radiative loss of a perfect absorber with that gap, a film's efficiency would be 7.5%. That is as uncertain as the absorption near the edge.", "The shift exceeds the gap that it corrects, so the strength of the absorption near the edge is uncertain. Where that absorption is strong, the index is uncertain too, even at long wavelengths. In a magnet one shift for all transitions is crude, and those within an ion's own shell, which colour many such crystals, are missing.", "The remaining notes are on the crystal's structure and ground state.", "Without a U, the gap in r²SCAN of a compound with moments on an open d shell can be several times too narrow."]}, "run_times": {"this_property": ["HSE06 single point with band energies (12 atoms, 48 k-points, bands at 5 k-points, spin-polarised): 83 s on 16 vCPUs (Intel Xeon).", "r²SCAN single point with independent-particle optics (12 atoms, 240 k-points, 120-point k-mesh for the optics, 101 bands, k·p interpolation between the k-points, spin-polarised): 58 s on 16 vCPUs (Intel Xeon).", "r²SCAN single point with independent-particle optics (12 atoms, 240 k-points, 1 k-point for the optics, 26 empty bands, spin-polarised): 69 s on 16 vCPUs (Intel Xeon).", "Together these used 56 vCPU-minutes."]}}